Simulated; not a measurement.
{"formula": "YbAl2", "space_group": "Fd-3m", "property": "relaxed structure and ground state", "method": {"name": "r²SCAN+rVV10", "program": "dft", "spin_orbit_shift_from": {"band gap": "r²SCAN+rVV10+SOC", "formation energy": "r²SCAN+rVV10+SOC"}, "in_general": "The crystal is relaxed with density functional theory in a plane-wave PAW code, using r²SCAN+rVV10, with spin. That is r²SCAN, a meta-GGA functional, with the nonlocal rVV10 term for dispersion forces. DFT starts from a learned potential's guess (PET-MAD or PET-OMat) where that lies near the starting structure, and from the starting structure too where the guess goes far. A few collinear magnetic orders are tried wherever a moment survives, and the relaxation keeps the starting symmetry unless such an order lowers it. All this is at 0 K, for perfectly ordered crystals, without zero-point energy, spin–orbit coupling or a Hubbard U.", "caveats": ["r²SCAN binds trivalent Yb too weakly, by about 0.6 eV for each Yb atom beyond its usual error, and divalent YbCl₂ by 0.4, in our tests against measurement. It also puts Yb's filled 4f levels too high, which narrows the gap of a compound of divalent Yb or closes it."]}, "notes": ["r²SCAN binds trivalent Yb too weakly, by about 0.6 eV for each Yb atom beyond its usual error, and divalent YbCl₂ by 0.4, in our tests against measurement. It also puts Yb's filled 4f levels too high, which narrows the gap of a compound of divalent Yb or closes it."], "structure": {"origin_choice": 2, "cell": {"a": 7.801}, "sites": [["Yb", "8a", 0.125, 0.125, 0.125], ["Al", "16d", 0.5, 0.5, 0.5]], "relaxed_in": "r²SCAN+rVV10", "starting_structure": "a calculated one from the Materials Project", "before_relaxation": {"space_group": "Fd-3m", "origin_choice": 2, "cell": {"a": 7.973}, "sites": [["Yb", "8a", 0.125, 0.125, 0.125], ["Al", "16d", 0.5, 0.5, 0.5]]}}, "values": {"volume_Å3_per_atom": 19.78, "density_g_per_cm3": 6.35, "formation_energy_eV_per_atom": -0.504, "cohesive_energy_eV_per_atom": 3.75, "band_gap_eV": 0.0, "formation_energy_with_spin_orbit_eV_per_atom": -0.519, "band_gap_with_spin_orbit_eV": 0.0, "magnetic_order": "none"}, "notes_on_the_results": {"notes": ["Relaxed YbAl₂: space group Fd-3m, 6 atoms in the primitive cell, 19.78 Å³ per atom, 6.35 g/cm³", "Neighbours: Yb has 12 Al at 3.23 Å and 4 Yb at 3.38 Å. Al has 6 Al at 2.76 Å and 6 Yb at 3.23 Å [icosahedron].", "Formation energy: −0.504 eV per atom, from fcc Yb (space group Fm-3m) and fcc Al (space group Fm-3m).", "Magnetism: no moments. No lower state came from starting with parallel or opposed spins. The first, coarse run had moments, which died in the relaxation.", "Band gap (r²SCAN+rVV10): none, so it is a metal. The density of states at the Fermi level, averaged over about 0.1 eV, is 0.83 per eV per atom.", "In r²SCAN+rVV10 it is a metal with spin–orbit coupling and without it. The coupling raises the density of states at the Fermi level by 0.81 per eV per atom, to 1.64.", "In r²SCAN+rVV10 the coupling lowers the formation energy by 0.015 eV per atom, to −0.519."]}, "run_times": {"this_calculation": ["r²SCAN+rVV10 single point, 9 runs (6 atoms): from 10 s (432 k-points, light settings) to 56 s (4×4×4 k-mesh, spin-polarised) on 4 vCPUs (Intel Xeon), summing to 3.8 min.", "r²SCAN+rVV10 single point, 3 runs (12 atoms, spin-polarised, light settings): from 48 s to 76 s (both of those: 256 k-points) on 16 vCPUs (Intel Xeon), summing to 3.0 min.", "r²SCAN+rVV10 relaxation, 2 runs (6 atoms, 7×7×7 k-mesh, spin-polarised, 5 steps): 58 to 80 s each on 16 vCPUs.", "r²SCAN+rVV10 single point with band energies (6 atoms, 7×7×7 k-mesh, bands at 72 k-points): 13 s on 4 vCPUs (Intel Xeon).", "r²SCAN+rVV10 single point with density of states (6 atoms, 6×6×6 k-mesh, 12×12×12 k-mesh for the density of states): 12 s on 4 vCPUs (Intel Xeon).", "r²SCAN+rVV10+SOC single point with density of states (6 atoms, 6×6×6 k-mesh, 12×12×12 k-mesh for the density of states): 32 s on 16 vCPUs (AMD EPYC).", "Together these used 1.8 vCPU-hours."]}}